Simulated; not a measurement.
{"film": "amorphous In–Ga–Zn oxide (In:Ga:Zn = 2:1:3)", "defect": "one added H", "series": "Added H atoms in amorphous In–Ga–Zn oxide (In:Ga:Zn = 2:1:3), from site to site", "method": "Plane-wave PAW DFT in our DFT code, at the one k-point (¼, ¼, ¼) and at the film's own fixed lattice. r²SCAN found the structures, with the middle of a smooth cutoff at 330 eV in the searches and then at 540 eV. HSE06, DD-PBE0 and HISS are single points at those structures, at 510 eV. DD-PBE0 has 1/ε∞ = 0.26 of exact exchange, by the film's calculated ε∞, and HISS is a double range-separated hybrid. An even number of electrons was relaxed without spin, and then tested for a lower magnetic state in r²SCAN, but in the hybrids only at saddles with a narrow gap. \"HSE06, relaxed\" is no single point, but has each structure converged again in HSE06. At each charge DFT relaxed starting structures about the site, and for a full shell that stayed there a learned potential proposed more. The lowest form at the site was taken, which needn't be the lowest in the cell. Where hops were searched, it then settled, step by step, into any lower minimum that it reaches with its electrons kept, either over less than 0.2 eV or, if that minimum is no hop away, by a way no higher than its lowest hop. Values are for the settled form unless they say otherwise. H was searched throughout one sphere, of radius 3.5 Å about an O, so its forms lie at different places. At +1 it's a hydroxyl. At −1 it was searched as H⁻ on metal, and separately as a hydroxyl beside two electrons that metals trap within 4.2 Å of the H, and a level takes the lower of those in each method unless it says otherwise. That second search mostly began by drawing two metals together as the O between them made way. It had no learned potential, hops or settling, so how fast its form arises is unknown, and charge 0 wasn't started from it. A hop moves an O or H by over 1.5 Å to another site, or changes what an H is bonded to. It keeps any trapped electrons at every minimum and saddle on its way, and in r²SCAN has a barrier back of at least 0.15 eV. Its barrier is r²SCAN's highest saddle over the start, with no zero-point energy or correction for images. Where it has several, those within 0.1 eV of that one were tested too, and some lower ones, as where its prefactor is large. Its rate adds the waiting time over any of them that lengthens the wait by a quarter or more in some method. An untested one may still be the slowest. A rate is along that one way, and counts no time in any minimum but the start. A hop's end may fall further. A single hop may be undone, so these aren't the activation energies of diffusion. Climbing-image nudged elastic bands (NEBs) ran towards the likeliest neighbouring minima. A saddle was sought at each hump, and any that converged was relaxed down both sides, until saddles, or NEBs with no hump, joined the two ends, or a few rounds had run. The lowest hops found are given, with each sort of end in turn. Rates are from harmonic transition-state theory with quantum modes and no thermal expansion, times Skodje and Truhlar's tunnelling factor for a parabolic barrier. A prefactor is one saddle's rate divided by exp(−barrier/kT), so it includes the zero-point energy, which the barrier leaves out. Every method's rate has r²SCAN's prefactor, in which any other mode within 15 cm⁻¹ of zero counts as 15. The modes are the whole cell's, at the lower cutoff. Structures and charges are r²SCAN's. In, Ga and Zn count as bonded to O within 2.65, 2.35 and 2.5 Å, and to H within 2.45, 2.2 and 2.25. A bond to O is broken or made if it passes that by 0.15 Å on both sides. Coordinates are in Å from the O, the vacant site, the H or the middle of two H.", "film's_making": "The film is modelled by 7 cubic, periodic and stoichiometric cells of 162 atoms, with no surface and no hydrogen of their own. A learned potential cooled each from a melt, at 10 K/ps from 1,900 to 700 K, at no pressure. 3 more of this film's cells were dropped for beginning to crystallise. r²SCAN relaxed the cells to zero pressure, though a cube keeps a shear stress of about 1 GPa, and aged them: it put a vacancy (neutral, and +2) or a proton at each O, or a hydride beside each metal atom, relaxed, undid that and relaxed again, and kept any form that was over 0.04 eV lower with no O–O or metal–metal bond. A wider search can still find lower ones. A sputtered or ALD film isn't made so, and its structure may differ.", "known_errors": "At 34 sites r²SCAN's search was repeated with twice the effort and another seed. Of their 50 lowest barriers, 37 stayed within 0.05 eV. The rest moved by a median of 24%, and three several-fold, mostly as the defect began in another form. At the full cutoff and with opposite finite differences, 12 hops' r²SCAN prefactors moved by 0.08 of a decade (root mean square; 20%), but the harmonic approximation itself wasn't tested. Converged again in cells eight times as large, in r²SCAN at the lower cutoff, 61 barriers moved by 0.10 eV (root mean square; 12% of their mean), and most where the defect rearranges the film widely. Nine more had saddles whose filled level lay over r²SCAN's conduction edge or within 0.3 eV of it, and at least four of those ionised. Even with their electrons kept at the defect, the nine fell by 25% on average (17% in HSE06 at those structures), and two by over 75%. At the same structures, 31 r²SCAN barriers differed in VASP by 0.05 eV (root mean square; 6%). Against the RPA at the same structures, 36 barriers of defects with H were on average 12% lower in r²SCAN, and 7 to 8% in HSE06 and DD-PBE0, while HISS's scattered by 12%. For 24 of bare vacancies, the root mean square difference was 5% in HSE06 and DD-PBE0, 10% in r²SCAN and 14% in HISS. ", "lab_check": "We found no measurement of single hops in a film, or of H⁻'s, so only H⁺'s long-range diffusion was tested. For H⁺ in crystalline In₂O₃, HSE06's diffusivity at 450 °C was 6 times the measured one, within our bar of 30 times, but its activation energy was 44% (0.21 eV) too high, which misses our bar of 25%. In amorphous InGaZnO₄, HSE06's diffusivity (a geometric mean of eight cells) was off from four measured ones by a factor of 12 (from the logarithms' root mean square), within the bar of 30, being about 12 times too low at 100 °C and 19 times too high at 400. Its activation energy was 54% (0.44 eV) over the slope through those four, which misses the bar of 25%, and the other methods' were 46 to 68% over. The search was widened after the first comparison, in which HSE06 had a factor of 14 and 61%. The four are from one study, by way of a later paper's figure, of films rich in H whose ratio we took to be 1:1:1, and don't lie on one line: deuterium's slope up to 200 °C is 0.89 eV, and H's from 300 °C is 1.29. In crystalline ZnO, where we set no bar as measured slopes disagree, HSE06's diffusivity at 300 °C was about 85 times two measured ones, which traps may lower. Models of films' anneals and transistors' drift that were built on like calculations have missed their tests against measurements.", "cell": {"atoms": "In24 Ga12 Zn36 O90", "side_Å": 12.56, "film's_density_g/cm³": 6.06}, "site": "cell 1, site 117, an O that was chosen at random, apart from its cell's others", "charges": [{"charge": "+1", "start": {"hydrogen_is": "a hydroxyl", "hydrogen": [{"nearest_O_Å": 0.986, "next_O_Å": 1.88, "between_those_O_Å": 2.66, "nearest_O's_metals": "Zn at 2.07 Å (5 O), In at 2.23 Å (6 O), In at 2.30 Å (6 O)", "Bader_charge_e": 0.6}]}, "search": "15 relaxations at neighbouring places, 38 NEBs and 46 saddles", "hops": [{"hop": "the proton moves to another O", "saddles_on_the_way": 1, "H_moves_Å": [1.25], "film's_change": {"furthest_move": "O by 0.86 Å", "move_over_0.5_Å": "2 O", "bonds_broken": "1 Zn–O", "bonds_made": "1 In–O and 1 Zn–O"}, "saddle": {"its_unstable_mode_moves_most": "H", "hydrogen": [{"nearest_O_Å": 1.206, "next_O_Å": 1.27, "between_those_O_Å": 2.39, "nearest_O's_metals": "Zn at 2.00 Å (4 O), In at 2.12 Å (5 O), In at 2.17 Å (6 O)", "Bader_charge_e": 0.6}], "atoms_within_3.5_Å_of_the_moving_H_xyz": "H 0.00 0.00 0.00; O -0.91 -0.42 -0.67; O 0.70 0.97 0.42; In -0.79 1.71 -1.05; O -0.28 -1.00 2.29; Zn -2.56 -0.48 0.46; Zn 2.65 0.56 0.66; In 0.38 1.02 2.58; In -0.48 -1.99 -2.03; O -2.65 1.48 0.28; O -0.38 -3.07 -0.20; O 2.59 -1.67 0.52; O 0.49 1.62 -2.71; In 0.98 -2.55 1.69; O 1.33 -1.35 -2.80", "imaginary_wavenumber_cm⁻¹": 1089}, "end": {"hydrogen_is": "a hydroxyl", "hydrogen": [{"nearest_O_Å": 0.996, "next_O_Å": 1.77, "between_those_O_Å": 2.72, "nearest_O's_metals": "Zn at 2.12 Å (4 O), In at 2.19 Å (6 O), In at 2.19 Å (5 O)", "Bader_charge_e": 0.62}]}, "end_over_the_start_eV": {"r²SCAN": -0.45, "HSE06": -0.35, "DD-PBE0": -0.35, "HISS": -0.31, "HSE06, relaxed": -0.35}, "barrier_eV": {"r²SCAN": 0.29, "HSE06": 0.31, "DD-PBE0": 0.32, "HISS": 0.38, "HSE06, relaxed": 0.31}, "barrier's_range_across_methods": {"eV": 0.08, "percent_of_their_mean": 26}, "repeats": [{"method": "Exact exchange with RPA correlation in our DFT code, on r²SCAN's orbitals, with a screening cutoff of 200 eV and at the same k-point and structures. The program warns of so coarse a mesh, but in one InGaZnO₄ cell a 2×2×2 one moved a level and two barriers by under 0.01 eV (about 1% of a barrier).", "barrier_eV": 0.36}], "zero-point_change_eV": -0.13, "rates": {"100 °C": {"prefactor_THz": 530.0, "log10_of_the_rate_per_second": {"r²SCAN": 10.7, "HSE06": 10.5, "DD-PBE0": 10.4, "HISS": 9.6, "HSE06, relaxed": 10.5}, "range_in_decades": 1.1, "H's_rate_over_D's": 5.2}, "250 °C": {"prefactor_THz": 130.0, "log10_of_the_rate_per_second": {"r²SCAN": 11.3, "HSE06": 11.1, "DD-PBE0": 11.1, "HISS": 10.5, "HSE06, relaxed": 11.1}, "range_in_decades": 0.8, "H's_rate_over_D's": 3.1}, "400 °C": {"prefactor_THz": 69.0, "log10_of_the_rate_per_second": {"r²SCAN": 11.6, "HSE06": 11.5, "DD-PBE0": 11.5, "HISS": 11.0, "HSE06, relaxed": 11.5}, "range_in_decades": 0.6, "H's_rate_over_D's": 2.4}}}, {"hop": "the proton moves to another O", "saddles_on_the_way": 1, "H_moves_Å": [1.44], "film's_change": {"furthest_move": "O by 0.83 Å", "move_over_0.5_Å": "2 O", "bonds_broken": "1 Zn–O", "bonds_made": "1 In–O and 1 Zn–O"}, "saddle": {"its_unstable_mode_moves_most": "H", "hydrogen": [{"nearest_O_Å": 1.206, "next_O_Å": 1.28, "between_those_O_Å": 2.41, "nearest_O's_metals": "Zn at 2.00 Å (4 O), In at 2.13 Å (6 O), In at 2.32 Å (6 O)", "Bader_charge_e": 0.61}], "atoms_within_3.5_Å_of_the_moving_H_xyz": "H 0.00 0.00 0.00; O -0.30 -0.73 0.91; O 0.55 1.06 -0.46; In 0.37 1.36 1.68; O -1.35 -0.31 -2.04; Zn 2.53 0.72 -0.36; In 0.92 -2.45 0.63; In -0.83 1.70 -2.01; Zn -2.77 -0.38 -0.73; O 2.52 -1.51 -0.51; Zn -1.80 -1.74 1.75; O 2.49 0.77 1.75; O -1.65 1.97 1.82; O -0.46 -2.92 -1.28; O -2.78 1.59 -0.72", "imaginary_wavenumber_cm⁻¹": 1138}, "end": {"hydrogen_is": "a hydroxyl", "hydrogen": [{"nearest_O_Å": 1.019, "next_O_Å": 1.63, "between_those_O_Å": 2.65, "nearest_O's_metals": "Zn at 2.11 Å (4 O), In at 2.21 Å (6 O), In at 2.28 Å (6 O)", "Bader_charge_e": 0.62}]}, "end_over_the_start_eV": {"r²SCAN": -0.34, "HSE06": -0.25, "DD-PBE0": -0.25, "HISS": -0.22, "HSE06, relaxed": -0.25}, "barrier_eV": {"r²SCAN": 0.57, "HSE06": 0.6, "DD-PBE0": 0.61, "HISS": 0.65, "HSE06, relaxed": 0.6}, "barrier's_range_across_methods": {"eV": 0.08, "percent_of_their_mean": 13}, "zero-point_change_eV": -0.12, "rates": {"100 °C": {"prefactor_THz": 240.0, "log10_of_the_rate_per_second": {"r²SCAN": 6.6, "HSE06": 6.3, "DD-PBE0": 6.2, "HISS": 5.6, "HSE06, relaxed": 6.2}, "range_in_decades": 1.0, "H's_rate_over_D's": 6.1}, "250 °C": {"prefactor_THz": 55.0, "log10_of_the_rate_per_second": {"r²SCAN": 8.2, "HSE06": 8.0, "DD-PBE0": 7.9, "HISS": 7.5, "HSE06, relaxed": 7.9}, "range_in_decades": 0.7, "H's_rate_over_D's": 3.3}, "400 °C": {"prefactor_THz": 27.0, "log10_of_the_rate_per_second": {"r²SCAN": 9.1, "HSE06": 9.0, "DD-PBE0": 8.9, "HISS": 8.6, "HSE06, relaxed": 8.9}, "range_in_decades": 0.6, "H's_rate_over_D's": 2.5}}}, {"hop": "the proton moves to another O", "saddles_on_the_way": 4, "H_moves_Å": [3.4], "film's_change": {"furthest_move": "O by 0.79 Å", "move_over_0.5_Å": "2 O and 1 Zn", "bonds_broken": "2 Zn–O", "bonds_made": "1 In–O and 1 Zn–O"}, "saddle": {"its_unstable_mode_moves_most": "H", "hydrogen": [{"nearest_O_Å": 1.206, "next_O_Å": 1.24, "between_those_O_Å": 2.44, "nearest_O's_metals": "Zn at 1.89 Å (4 O), Zn at 1.95 Å (4 O), Zn at 2.13 Å (4 O)", "Bader_charge_e": 0.6}], "atoms_within_3.5_Å_of_the_moving_H_xyz": "H 0.00 0.00 0.00; O 0.89 0.65 0.48; O -0.92 -0.74 -0.37; Zn -0.83 1.91 0.45; Zn 0.67 -2.03 -0.30; O 0.68 -1.73 1.74; O -1.44 0.91 1.94; In -1.57 -1.26 1.72; Zn 1.59 -0.01 2.18; Zn 1.75 2.27 -0.01; O 1.60 -1.38 -1.93; Zn 0.32 -0.35 -2.87; O 0.11 3.08 -0.88; In -2.67 -0.72 -1.81", "imaginary_wavenumber_cm⁻¹": 937}, "end": {"hydrogen_is": "a hydroxyl", "hydrogen": [{"nearest_O_Å": 0.972, "next_O_Å": 2.07, "between_those_O_Å": 3.04, "nearest_O's_metals": "Zn at 1.92 Å (4 O), Zn at 1.95 Å (4 O), In at 2.54 Å (7 O)", "Bader_charge_e": 0.56}]}, "end_over_the_start_eV": {"r²SCAN": 0.24, "HSE06": 0.32, "DD-PBE0": 0.32, "HISS": 0.33, "HSE06, relaxed": 0.33}, "barrier_eV": {"r²SCAN": 0.68, "HSE06": 0.75, "DD-PBE0": 0.76, "HISS": 0.81, "HSE06, relaxed": 0.75}, "barrier's_range_across_methods": {"eV": 0.13, "percent_of_their_mean": 18}, "zero-point_change_eV": -0.12, "other_saddles_that_slow_it": [{"over_r²SCAN's_highest_eV": {"r²SCAN": -0.1, "HSE06": -0.05, "DD-PBE0": -0.06, "HISS": -0.06}, "imaginary_wavenumber_cm⁻¹": 124, "zero-point_change_eV": -0.03, "prefactor_THz": {"100 °C": 8.3, "250 °C": 7.5, "400 °C": 7.2}}, {"over_r²SCAN's_highest_eV": {"r²SCAN": -0.1, "HSE06": -0.07, "DD-PBE0": -0.07, "HISS": -0.07}, "imaginary_wavenumber_cm⁻¹": 101, "zero-point_change_eV": -0.01, "prefactor_THz": {"100 °C": 2.8, "250 °C": 2.7, "400 °C": 2.6}}, {"over_r²SCAN's_highest_eV": {"r²SCAN": -0.13, "HSE06": -0.11, "DD-PBE0": -0.12, "HISS": -0.15}, "imaginary_wavenumber_cm⁻¹": 184, "zero-point_change_eV": -0.03, "prefactor_THz": {"100 °C": 5.0, "250 °C": 4.8, "400 °C": 4.7}}], "rates": {"100 °C": {"prefactor_THz": 170.0, "log10_of_the_rate_per_second": {"r²SCAN": 4.4, "HSE06": 3.0, "DD-PBE0": 2.9, "HISS": 2.2, "HSE06, relaxed": 2.9}, "range_in_decades": 2.2, "H's_rate_over_D's": 1.8}, "250 °C": {"prefactor_THz": 50.0, "log10_of_the_rate_per_second": {"r²SCAN": 6.5, "HSE06": 5.6, "DD-PBE0": 5.5, "HISS": 5.0, "HSE06, relaxed": 5.5}, "range_in_decades": 1.5, "H's_rate_over_D's": 1.5}, "400 °C": {"prefactor_THz": 27.0, "log10_of_the_rate_per_second": {"r²SCAN": 7.7, "HSE06": 7.0, "DD-PBE0": 7.0, "HISS": 6.6, "HSE06, relaxed": 7.0}, "range_in_decades": 1.2, "H's_rate_over_D's": 1.4}}, "notes": ["Its rates, and H's over D's (in r²SCAN), count the other saddles given too, while the barrier and the prefactor beside them are those of r²SCAN's highest alone. A height over it is from single points at both saddles, as the search left them, with spin tested only at a narrow gap. Relaxed HSE06 takes HSE06's."]}]}, {"charge": "−1", "start": {"hydrogen_is": "H on metal", "hydrogen": [{"nearest_O_Å": 2.373, "its_metals": "Zn at 1.61 Å (3 O), Zn at 1.86 Å (4 O), Zn at 2.12 Å (4 O)", "Bader_charge_e": -0.42}]}, "search": "40 relaxations at neighbouring places, 18 NEBs and 21 saddles", "ionising": "It can give electrons to the conduction band, as it becomes a hydroxyl. In r²SCAN the lowest such way found has its top 0.62 eV over the start. That is only an upper bound, and has no rate, since the band lies well over its true edge at this k-point.", "hops": [{"hop": "H moves among the metals", "saddles_on_the_way": 3, "H_moves_Å": [2.46], "film's_change": {"furthest_move": "O by 1.28 Å", "move_over_0.5_Å": "4 O", "bonds_broken": "4 Zn–O", "bonds_made": "1 Ga–O and 4 Zn–O"}, "saddle": {"its_unstable_mode_moves_most": "H", "hydrogen": [{"nearest_O_Å": 2.44, "its_metals": "Zn at 1.60 Å (3 O), Zn at 1.60 Å (3 O)", "Bader_charge_e": -0.36}], "atoms_within_3.5_Å_of_the_moving_H_xyz": "H 0.00 0.00 0.00; Zn -1.42 0.16 0.71; Zn 0.93 1.28 0.25; O -1.61 -1.83 0.18; O 1.54 -1.70 0.95; O 2.39 0.61 -0.91; O -0.25 2.50 -0.77; Zn 0.16 -2.73 0.04; Zn -1.37 1.57 -2.04; Zn 0.00 -1.25 -2.64; O -1.68 -0.30 2.52; Zn 1.27 -0.98 2.64; O 0.09 0.66 -3.06; O 1.15 -2.41 -1.69; O -2.77 1.63 0.91; In 2.91 -1.49 -0.80; O 1.54 2.75 1.46; O -2.98 0.40 -1.78", "imaginary_wavenumber_cm⁻¹": 99}, "end": {"hydrogen_is": "H on metal", "hydrogen": [{"nearest_O_Å": 2.458, "its_metals": "Zn at 1.58 Å (3 O), Zn at 1.73 Å (3 O), Zn at 1.98 Å (3 O)", "Bader_charge_e": -0.4}]}, "end_over_the_start_eV": {"r²SCAN": -0.02, "HSE06": 0.07, "DD-PBE0": 0.07, "HISS": 0.12, "HSE06, relaxed": 0.07}, "barrier_eV": {"r²SCAN": 0.34, "HSE06": 0.4, "DD-PBE0": 0.39, "HISS": 0.38, "HSE06, relaxed": 0.4}, "barrier's_range_across_methods": {"eV": 0.06, "percent_of_their_mean": 16}, "repeats": [{"method": "Exact exchange with RPA correlation in our DFT code, on r²SCAN's orbitals, with a screening cutoff of 200 eV and at the same k-point and structures. The program warns of so coarse a mesh, but in one InGaZnO₄ cell a 2×2×2 one moved a level and two barriers by under 0.01 eV (about 1% of a barrier).", "barrier_eV": 0.35}], "zero-point_change_eV": -0.04, "rates": {"100 °C": {"prefactor_THz": 110.0, "log10_of_the_rate_per_second": {"r²SCAN": 9.4, "HSE06": 8.7, "DD-PBE0": 8.8, "HISS": 8.9, "HSE06, relaxed": 8.6}, "range_in_decades": 0.8, "H's_rate_over_D's": 1.0}, "250 °C": {"prefactor_THz": 120.0, "log10_of_the_rate_per_second": {"r²SCAN": 10.8, "HSE06": 10.3, "DD-PBE0": 10.3, "HISS": 10.4, "HSE06, relaxed": 10.2}, "range_in_decades": 0.6, "H's_rate_over_D's": 1.0}, "400 °C": {"prefactor_THz": 120.0, "log10_of_the_rate_per_second": {"r²SCAN": 11.5, "HSE06": 11.1, "DD-PBE0": 11.2, "HISS": 11.2, "HSE06, relaxed": 11.1}, "range_in_decades": 0.4, "H's_rate_over_D's": 1.0}}}, {"hop": "H moves among the metals", "saddles_on_the_way": 2, "H_moves_Å": [3.71], "film's_change": {"furthest_move": "O by 0.58 Å", "move_over_0.5_Å": "2 O", "bonds_broken": "1 In–O and 1 Ga–O", "bonds_made": "1 In–O and 2 Zn–O"}, "saddle": {"its_unstable_mode_moves_most": "H", "hydrogen": [{"nearest_O_Å": 2.232, "its_metals": "Zn at 1.60 Å (4 O), Zn at 2.10 Å (4 O), Zn at 2.14 Å (4 O)", "Bader_charge_e": -0.41}], "atoms_within_3.5_Å_of_the_moving_H_xyz": "H 0.00 0.00 0.00; Zn -0.78 -1.00 -0.99; Zn 0.46 1.21 1.66; Zn 0.95 1.50 -1.21; O -0.91 1.06 -1.74; O 2.02 0.99 0.39; O 0.72 -0.59 2.21; O 0.40 -2.41 -0.08; In 2.15 -1.15 0.58; O -1.12 2.17 1.04; Zn -0.47 -2.24 1.66; Zn -2.25 1.80 -0.60; O -2.30 -1.29 1.49; Zn -2.17 0.65 2.02; O -2.49 -1.49 -1.65; O 0.07 -2.11 -2.64", "imaginary_wavenumber_cm⁻¹": 240}, "end": {"hydrogen_is": "H on metal", "hydrogen": [{"nearest_O_Å": 2.474, "its_metals": "Zn at 1.69 Å (4 O), Ga at 1.89 Å (4 O)", "Bader_charge_e": -0.5}]}, "end_over_the_start_eV": {"r²SCAN": -0.14, "HSE06": -0.1, "DD-PBE0": -0.1, "HISS": -0.1, "HSE06, relaxed": -0.08}, "barrier_eV": {"r²SCAN": 0.84, "HSE06": 0.95, "DD-PBE0": 0.95, "HISS": 1.0, "HSE06, relaxed": 0.96}, "barrier's_range_across_methods": {"eV": 0.16, "percent_of_their_mean": 17}, "zero-point_change_eV": -0.05, "rates": {"100 °C": {"prefactor_THz": 60.0, "log10_of_the_rate_per_second": {"HSE06": 1.0, "DD-PBE0": 0.9, "HISS": 0.3, "HSE06, relaxed": 0.8}, "range_in_decades": 0.7, "H's_rate_over_D's": 1.3}, "250 °C": {"prefactor_THz": 52.0, "log10_of_the_rate_per_second": {"HSE06": 4.6, "DD-PBE0": 4.6, "HISS": 4.1, "HSE06, relaxed": 4.5}, "range_in_decades": 0.5, "H's_rate_over_D's": 1.3}, "400 °C": {"prefactor_THz": 50.0, "log10_of_the_rate_per_second": {"HSE06": 6.6, "DD-PBE0": 6.6, "HISS": 6.2, "HSE06, relaxed": 6.5}, "range_in_decades": 0.4, "H's_rate_over_D's": 1.2}}, "notes": ["At the saddle, in r²SCAN, the highest filled level lies over the conduction edge or within 0.3 eV of it, so in a larger cell the band may take its electrons."]}]}], "note_on_the_runs": "A run of rough relaxations has up to four, with the time of all and the steps of the longest.", "run_times": ["rough r²SCAN relaxations of a search, in our DFT code, 10 runs (163 atoms): 78 to 438 s each on 8 vCPUs (AMD EPYC).", "rough r²SCAN bands, with their saddles and descents, in our DFT code, 56 runs (163 atoms): 106 to 1,813 s each on 8 vCPUs (AMD EPYC, Intel Xeon).", "r²SCAN saddle search and single point, in our DFT code, 6 runs (163 atoms): 188 to 426 s each on 8 vCPUs (AMD EPYC, Intel Xeon).", "single points in HSE06, DD-PBE0, HISS, with the search for lower states, in our DFT code, 10 runs (163 atoms): 42 to 126 s each on one H100.", "HSE06 saddle search and single point, in our DFT code, 5 runs (163 atoms): 29 to 37 s each on one H100.", "r²SCAN relaxation and single point, in our DFT code, 5 runs (163 atoms): 159 to 357 s each on 8 vCPUs (AMD EPYC, Intel Xeon).", "HSE06 relaxation and single point, in our DFT code, 5 runs (163 atoms): 22 to 35 s each on one H100.", "the whole cell's rough r²SCAN force constants, by finite differences, in our DFT code, 11 runs (163 atoms): 169 to 227 s each on one H100.", "single point with r²SCAN, then the RPA, in our DFT code, 4 runs (163 atoms): 82 to 84 s each on one H100.", "rough r²SCAN relaxations of a search, in our DFT code, 5 runs (163 atoms): 573 to 1,163 s each on 4 vCPUs (AMD EPYC, Intel Xeon).", "single points in r²SCAN, HSE06, DD-PBE0, HISS, with the search for lower states, in our DFT code, 6 runs (163 atoms): 39 to 62 s each on one H100."]}